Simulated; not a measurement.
{"step": "AlH(Cp)* → AlH* + (Cp)*", "abbreviations": {"Cp": "cyclopentadienyl, C5H5"}, "face": "Al₃Ta(110)", "about": "Part of a network of reactions for the thermal atomic layer deposition of Al3Ta on itself. The slab was cut from the crystal at rev-vdW-DF2's lattice (a = 3.846, c = 8.550 Å), and is 8.1 Å thick, with its lowest 57% of atoms held and Al outermost. In rev-vdW-DF2 it had the lowest surface energy of 23 endings of 9 low-index faces that aren't polar, each in its smallest cell, at chemical potentials midway between those of the film's equilibria with its two neighbouring solids. In rev-vdW-DF2's tests of this slab with Cl, CO and an adatom, a finer k-mesh than the energies' moved an energy of adsorption by up to 0.01 eV (0.7%), a wider cell (where the site was the same) by 0.01 eV (0.6%), and more held layers by 0.04 eV (2.3%), where the percentages are of those energies' mean size.", "method": "Plane-wave PAW DFT in our DFT code. rev-vdW-DF2 made the structures and vibrations, from starts that learned potentials proposed, and r²SCAN+rVV10, optB88-vdW and RPBE are single points on those structures. optB88-vdW is close kin to rev-vdW-DF2, so their agreement shows little, and RPBE has no dispersion, so it binds large fragments too weakly. A star marks what is adsorbed. Each fragment is alone in its cell on a clean face, where a film that grows is crowded and rough. Energies are electronic, with no zero-point energy unless they say so. The slab is Al66Ta18, with its lowest 48 atoms held, in a cell of 1.40 nm² by 25 Å, with a dipole correction. Its k-mesh is 2×2 shifted for structures and 3×3 for energies, which are extrapolated from a Gaussian smearing of 0.2 eV. Each energy had a search for lower electronic states. rev-vdW-DF2's also tested for a magnet, and the other methods have spin only where it found one. Wavenumbers are with the slab held still, so by the reduced mass the stretch of a bond to one of its atoms is too low, by up to about half where that atom is much the lighter. Reactants and products are each at their lowest found, and apart, from runs that aren't among those timed here. Atoms count as bonded within 1.22 times the sum of their covalent radii plus 0.1 Å, and hollows of different stacking aren't told apart.", "search": "The learned potential PET-MAD began 32 scans, and refined the lowest, which it also tried at 24 other places. Another learned potential climbed from 32 copies of the lowest tops. DFT tried 2 of the lowest paths, and a lower one may exist. Moves between sites and conformers are taken to be faster than the step. One calculator jumped between all these structures, which is the likely cause of any warning on its trajectory's energy.", "known_errors": ["Against 15 barriers of small molecules on Ru, Rh, Ir and NiAl, derived from measurements (three are those of functionals that match molecular beams, one of them RPBE), the mean absolute error was 0.41 eV (46% of the mean size) in rev-vdW-DF2, 0.50 (55%) in r²SCAN+rVV10, 0.35 (39%) in optB88-vdW and 0.16 (18%) in RPBE. On average rev-vdW-DF2 put the 7 from the gas 0.56 eV (77%) too low, the 5 splittings on the surface 0.29 eV (31%) too low and the 3 recombinations 0.28 eV (22%) too high. In rev-vdW-DF2, 29 differences between them of over 0.2 eV (0.87 on average) were 58% off, and 86% had the right sign. So rev-vdW-DF2 missed our pass mark (0.2 eV and 25%, with differences under 50% off and 85% right in sign). RPBE met it. Trends between faces are barely tested. No measured case had a halogen, a precursor or a large ligand, or was on Mo or a silicide.", "In all 26 whole reactions that were checked against tabulated enthalpies (of metal halides, carbonyls and RuO₄), all four methods put the way from the gaseous precursor to the film too far uphill, by a mean 1.6 to 1.9 eV a molecule (47% to 57% of the mean size). Their spread doesn't show this error, and how it's shared among the steps is unknown.", "A random 162 steps were searched again on PET-MAD alone, about three times as hard and from another seed. In rev-vdW-DF2 its top was over 0.1 eV lower (about 14% of a typical barrier) in 24, and that much higher in 11. Only 10 of the lower ones were converged saddles that lead to the products, and those were at most 0.5 eV lower.", "As a test of the program alone, VASP made r²SCAN+rVV10 single points on the same structures for 1099 steps of smaller fragments without spin. Its barriers differed from our DFT code's by a mean 0.004 eV (0.6% of their mean size), and by at most 0.03."], "outcome": "The top is a saddle that was converged on DFT's forces, with a negative curvature along its mode. DFT relaxations from its two sides gave the structures before and after it. Those could stop at 0.05 eV/Å, so either may be a shelf and no true minimum.", "top_above_the_reactants_eV": {"rev-vdW-DF2": 0.72, "r²SCAN+rVV10": 0.77, "optB88-vdW": 0.7, "RPBE": 0.69, "range": "0.08 eV, 11% of their mean size (0.07 eV without RPBE)"}, "reaction_energy_eV": {"rev-vdW-DF2": 0.56, "r²SCAN+rVV10": 0.77, "optB88-vdW": 0.52, "RPBE": 0.52, "range": "0.25 eV, 42% of their mean size (0.25 eV without RPBE)", "signs": "agree"}, "rates": {"about": "By transition-state theory, at kT/h over the highest in free energy of the top and the two sides, with no tunnelling, diffusion or count of equivalent paths. Where two fragments meet, a constant is per site, and is to be multiplied by both coverages. The adsorbate's atoms vibrate harmonically on a rigid slab, with imaginary modes and those under 50 cm⁻¹ raised to that, which understates the entropy of what is loosely bound.", "°C": [200, 300, 400], "forward": {"rev-vdW-DF2_zero_point_change_to_the_top_eV": -0.03, "rev-vdW-DF2_prefactor_over_the_top_at_300_°C_per_s": "4.2e+12", "log10_rate_constant_per_s": {"rev-vdW-DF2": [5.2, 6.6, 7.5], "r²SCAN+rVV10": [4.7, 6.1, 7.1], "optB88-vdW": [5.4, 6.7, 7.7], "RPBE": [5.5, 6.8, 7.7], "range": [0.8, 0.7, 0.6], "range_without_RPBE": [0.7, 0.6, 0.6]}}, "backward": {"rev-vdW-DF2_zero_point_change_to_the_top_eV": 0.01, "rev-vdW-DF2_prefactor_over_the_top_at_300_°C_per_s": "2.8e+12", "log10_rate_constant_per_s": {"rev-vdW-DF2": [10.6, 11.0, 11.2], "r²SCAN+rVV10": [12.4, 12.4, 12.4], "optB88-vdW": [10.4, 10.8, 11.1], "RPBE": [10.6, 10.9, 11.2], "range": [2.0, 1.6, 1.3], "range_without_RPBE": [2.0, 1.6, 1.3]}}}, "in_rev-vdW-DF2": {"apart": {"AlH(Cp)*": "Al to 3 Al and 1 Ta; H to 1 Al", "AlH*": "Al to 5 Al; H to 1 Al", "(Cp)*": "C to 1 Al (×2)"}, "along_the_path": {"before": {"eV_against_the_top_on_the_structures_mesh": -0.71, "parting_Al1–C10_Å": 2.47, "bonded": "Al to 3 Al and 1 Ta; H to 1 Al"}, "top": {"eV_against_the_top_on_the_structures_mesh": 0.0, "parting_Al1–C10_Å": 3.08, "bonded": "Al to 5 Al; C to 1 Al"}, "after": {"eV_against_the_top_on_the_structures_mesh": -0.19, "parting_Al1–C10_Å": 4.84, "bonded": "Al to 3 Al and 1 Ta; C to 1 Al (×2)"}}, "at_the_top": {"bonds_to_the_slab_Å": {"Al1–Al(s)": [2.53, 2.75, 2.76, 2.85, 2.87], "C4–Al(s)": [2.21]}, "own_bonds_Å": {"C2–C4": 1.45, "C4–C6": 1.44, "C6–C8": 1.39, "C2–C10": 1.41, "C8–C10": 1.43, "Al1–H12": 1.6}, "bader_charge_e": -0.74, "bader_charges_e": {"Al1": 0.64, "C2": -0.2, "C4": -0.41, "C6": -0.06, "C8": -0.07, "C10": -0.17}, "work_function_eV": {"clean": 4.01, "with_it": 4.11}, "largest_move_of_a_slab_atom_Å": 0.3, "wavenumbers_cm-1": "54 65 70 79 130 170 190 237 252 351 503 572 588 733 737 765 810 820 847 880 980 997 1042 1054 1106 1235 1323 1356 1398 1445 1811 3084 3106 3114 3123 3136", "structure_Å": "Al1 0.00 0.00 1.18; C2 2.45 3.08 2.33; H3 2.21 4.13 2.16; C4 3.79 2.53 2.33; H5 4.68 3.15 2.39; C6 3.68 1.19 2.86; H7 4.52 0.51 3.00; C8 2.35 0.92 3.13; H9 1.95 -0.01 3.52; C10 1.58 2.08 2.81; H11 0.52 2.23 3.02; H12 -0.48 -0.13 2.70; Al(s) -0.13 0.03 -1.35; Al(s) 1.25 2.25 0.18; Al(s) -1.46 -2.15 0.01; Al(s) -1.44 2.19 0.02; Al(s) 1.25 -2.16 0.03; Al(s) 4.01 2.17 0.17"}}, "doubts": ["Some of these results are doubtful; see the notes after them."], "notes_on_the_results": {"doubts": ["On a rigid slab the saddle has no imaginary mode, so its lowest one is left out of the rates."]}, "run_times": ["a search for a fragment's poses with the learned potential PET-MAD (96 atoms): 2,185 s on 16 vCPUs (Intel Xeon).", "a search for a step's saddles with the learned potential PET-MAD (96 atoms): 1,688 s on 16 vCPUs (AMD EPYC).", "rev-vdW-DF2 search for a saddle and its ends in our DFT code, with the learned potential PET-MAD choosing the steps (96 atoms): 1,766 s on 16 vCPUs (Intel Xeon).", "rev-vdW-DF2 relaxation of a slab in our DFT code (84 atoms): 35 s on 16 vCPUs (AMD EPYC).", "rev-vdW-DF2 single point on a slab in our DFT code, with a search for lower electronic states, 3 runs (84 to 96 atoms): 18 to 1,706 s each on 16 vCPUs (AMD EPYC, Intel Xeon).", "r²SCAN+rVV10 single point on a slab in our DFT code, with a search for lower electronic states, 2 runs (84 to 96 atoms): 123 to 126 s each on 16 vCPUs (AMD EPYC).", "optB88-vdW single point on a slab in our DFT code, with a search for lower electronic states, 2 runs (84 to 96 atoms): 29 to 69 s each on 16 vCPUs (AMD EPYC).", "RPBE single point on a slab in our DFT code, with a search for lower electronic states, 2 runs (84 to 96 atoms): 28 to 54 s each on 16 vCPUs (AMD EPYC).", "searches for saddles and their ends with a learned potential, and not DFT (96 atoms): 44 s on one shared H100.", "rev-vdW-DF2 force constants of an adsorbate by finite differences in our DFT code, 2 runs (96 atoms): 507 to 1,350 s each on 16 vCPUs (AMD EPYC, Intel Xeon)."]}